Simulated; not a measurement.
{"formula": "UCr6P4", "space_group": "Pmmn", "property": "altermagnetism and spin splitting", "method": {"name": "r²SCAN", "program": "dft", "known_error": "Its classing of a given order agreed with a second analysis for all 137 antiferromagnets in our tests, so it is as sure as the calculated order and structure."}, "notes": ["The values leave out spin–orbit coupling.", "The remaining notes are on the crystal's structure and ground state.", "r²SCAN puts the magnetic metals Cr, Fe and Co too low in energy beside many of their compounds, so one that has been made can seem unstable, most of all where that element is among its competing phases.", "A partly filled 5f shell has several states in r²SCAN, and a calculation can end in one that is up to 0.1 eV per atom above the lowest, with another gap and another ranking of the magnetic orders. In our tests, r²SCAN's volumes for metals with moments on uranium ran from 4% too small to 7% too large.", "The moments on uranium are the spins alone, without the orbital moment, which opposes the spin and is usually as large or larger. The real moments on uranium, and their order, may be quite different, and in many such metals they vanish.", "DFT can miss strong correlation in the 5f bands of uranium, so the real states at the Fermi level may be quite different.", "r²SCAN can give a metal moments that are too large, or that the real one lacks, and can choose the wrong order.", "r²SCAN's large moments on Cr made several metals' volumes over 5% too large in our tests."], "structure": {"origin_choice": 2, "cell": {"a": 3.576, "b": 7.15, "c": 12.116}, "sites": [["U", "2a", 0.25, 0.25, 0.1795], ["Cr", "2b", 0.25, 0.75, 0.2155], ["Cr", "2b", 0.25, 0.75, 0.6111], ["Cr", "4e", 0.25, 0.0588, 0.9259], ["Cr", "4e", 0.25, 0.5477, 0.4117], ["P", "2a", 0.25, 0.25, 0.5167], ["P", "2b", 0.25, 0.75, 0.0062], ["P", "4e", 0.25, 0.0217, 0.7263]], "relaxed_in": "r²SCAN", "starting_structure": "a calculated one from the Materials Project"}, "values": {"is_altermagnet": false, "largest_spin_moment_within_a_sphere_μB": 2.93}, "ground_state": {"method": "r²SCAN", "program": "dft", "energy_above_hull_meV_per_atom": 23, "magnetic_order": "antiferromagnetic"}, "notes_on_the_results": {"notes": ["In the calculated order, spins are opposed in all of the Cr3–Cr3 pairs at 2.67 Å and in none at 2.73 Å. An element's sites are numbered as they come in the structure. The real crystal's pattern can be another.", "It isn't an altermagnet, since a translation takes one spin's atoms to the other's, which makes the two spins' bands the same at every k-point. None of the orders that were searched is one."]}}